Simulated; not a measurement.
{"formula": "BaYIn", "space_group": "P4/nmm", "property": "magnetic ground state among collinear orders", "method": {"name": "r²SCAN", "program": "dft", "known_error": "On metals with no moment on V to Ni or in an f shell in our tests, it told rightly whether a magnet has a net moment or is an antiferromagnet in 4 of 7, gave moments to 7 of 18 that have no magnetic order, and made weak magnets' moments several times too large. Its competing phases and elements may have used any of our builds. Put on one zero, their energies agreed within 0.13 meV per atom in nine of ten, but about one magnetic run in fifty ended in another state."}, "notes": ["The moments are spins alone, and a site's is that within a sphere whose radius is about 0.4 of its atom's shortest bond.", "r²SCAN can give a metal moments that are too large, or that the real one lacks, and can choose the wrong order."], "caution": "Some of these results are doubtful; see the notes after them.", "values": {"magnetic_order": "antiferromagnetic", "kind_of_order_is_decided_in_this_method": true, "net_moment_μB_per_formula_unit": 0.0, "site_moments_μB": {"Ba": [0.05, -0.05], "Y": [0.28, -0.28], "In": [0.05, -0.05]}, "list_of_orders": [{"order": "the ground state's order (spins opposed in all of the Y–Y pairs at 12.04 Å)", "energy_meV_per_magnetic_atom": -22}, {"order": "parallel spins", "energy_meV_per_magnetic_atom": 0}, {"order": "no moments", "energy_meV_per_magnetic_atom": 99}]}, "structure": {"origin_choice": 2, "cell": {"a": 4.057, "c": 13.764}, "sites": [["Ba", "2c", 0.25, 0.25, 0.1456], ["Y", "2c", 0.25, 0.25, 0.4226], ["In", "2c", 0.25, 0.25, 0.6822]], "relaxed_in": "r²SCAN", "starting_structure": "a calculated one from the Alexandria database"}, "ground_state": {"method": "r²SCAN", "program": "dft", "energy_above_hull_meV_per_atom": 50}, "notes_on_the_results": {"notes": ["By their coarse meshes of k-points, the list's energies can be several meV off.", "Another structure of this formula, one from Alexandria in space group P4/nmm too but with its atoms arranged differently, lies 39 meV per atom below the crystal.", "Spins are parallel out to 11.47 Å, and opposed in all of the Y–Y pairs at 11.98 Å and in none at 12.02 Å. The spins form (001) layers 2.1 to 11.6 Å apart, two up and two down.", "This is the lowest state found from seven collinear starts. The list's distances and energies, per Y, are from rougher runs with fewer k-points, on the structure relaxed from parallel spins. With the two compared states relaxed and with the full k-points, this state lies 21 meV per Y below parallel spins."]}}